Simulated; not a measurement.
{"formula": "ScMgIn", "space_group": "P6_3/mmc", "property": "Bader charges", "method": {"name": "r²SCAN, with Bader's analysis of the density", "program": "our DFT code", "known_error": "In our tests on over 100 crystals, our DFT code's and VASP's mean charges of an element differed by 0.01 e in the median, and by about 0.3 e at most, in perchlorates, where our DFT code's match a calculation with all the electrons."}, "notes": ["A Bader charge is not an oxidation state: in a salt it's usually smaller, and in an alloy it also counts how the atoms share the space.", "Our own script averages the atoms' charges, and gives any maximum of the density on a bond between two like atoms of a non-metal or metalloid to those atoms.", "Electrons between the atoms, as in an electride, count as an atom's unless the density has a maximum there."], "caution": "The crystal's structure or ground state is in some doubt; see the notes after the results.", "structure": {"cell": {"a": 4.843, "c": 6.568}, "sites": [["Sc", "2a", 0, 0, 0], ["Mg", "2c", "1/3", "2/3", 0.25], ["In", "2d", "1/3", "2/3", 0.75]], "relaxed_in": "r²SCAN", "starting_structure": "a calculated one from the Alexandria database"}, "values": {"mean_charges_e": {"Sc": 1.27, "Mg": 1.42, "In": -2.69}, "mean_basin_volumes_Å3": {"Sc": 14.8, "Mg": 7.5, "In": 44.4}}, "ground_state": {"method": "r²SCAN", "program": "our DFT code", "energy_above_hull_meV_per_atom": 4, "magnetic_order": "ferromagnetic", "kind_of_order_is_decided_in_this_method": false}, "notes_on_the_results": {"notes": ["The remaining notes are on the crystal's structure and ground state.", "Learned potentials relaxed some other structures of this formula and put them higher, and DFT didn't calculate them, so one may still be lower.", "The magnetic order is undecided, since the lowest states are too close to rank with confidence. DFT often gives a metal weak moments that the real one lacks, so this one's may not be real."]}, "run_times": {"this_property": ["Our DFT code, r²SCAN single point with Bader charges (6 atoms, 800 k-points, spin-polarised): 48 s on 4 vCPUs (AMD EPYC)."]}}